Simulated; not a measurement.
{"formula": "WCl6", "space_group": "P-3m1", "property": "band gap", "method": {"name": "HSE06, without phonons or spin–orbit coupling, but for the values that name the coupling", "program": "dft"}, "notes": ["The change that spin–orbit coupling makes to the gap is from HSE06 made self-consistent with it."], "values": {"band_gap_eV": 2.4, "gap_type": "direct", "valence_top_at": "Γ", "conduction_bottom_at": "Γ", "least_direct_gap_eV": 2.4, "band_gap_with_spin_orbit_eV": 2.35, "least_direct_gap_with_spin_orbit_eV": 2.35}, "structure": {"cell": {"a": 10.423, "c": 5.618}, "sites": [["W", "1a", 0, 0, 0], ["W", "2d", "1/3", "2/3", 0.4877], ["Cl", "6i", 0.1037, 0.8963, 0.2353], ["Cl", "6i", 0.2297, 0.7703, 0.7234], ["Cl", "6i", 0.437, 0.563, 0.2521]], "relaxed_in": "r²SCAN+rVV10", "starting_structure": "a calculated one from the Materials Project"}, "ground_state": {"method": "r²SCAN+rVV10", "program": "dft", "energy_above_hull_meV_per_atom": 0, "band_gap_eV": 1.66, "band_gap_with_spin_orbit_eV": 1.6, "magnetic_order": "none"}, "run_times": {"this_property": ["HSE06 single point with band energies (21 atoms, 36 k-points, bands at 1 k-point): 89 s on 32 vCPUs (AMD EPYC).", "HSE06 single point (21 atoms, 9 k-points): 79 s on 16 vCPUs (Intel Xeon).", "HSE06+SOC single point (21 atoms, 9 k-points): 3.2 min on 16 vCPUs (AMD EPYC).", "Together these used 2.0 vCPU-hours."]}}